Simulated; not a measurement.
{"formula": "LuMnF7", "space_group": "P2_1/m", "property": "relaxed structure and formation energy", "method": {"name": "r²SCAN+U (U = 1.7 eV on Mn)", "program": "dft", "known_error": "On oxides and halides with a U in our tests, it missed measured formation enthalpies by 0.03 eV per atom and volumes by 1% on average. Its competing phases and elements may have used any of our builds. Put on one zero, their energies agreed within 0.13 meV per atom in nine of ten, but about one magnetic run in fifty ended in another state."}, "notes": ["A learned potential took the relaxation's first steps, and DFT finished it. No distortion of lower symmetry was looked for, except any that an order of spins or orbitals brings, so the crystal may be unstable against one.", "The hull is built from a list of measured and predicted phases of these elements, in the same method. Most of those were relaxed by a learned potential and then loosely by DFT, which in a few left the potential's cell as it was.", "The energies of the metals with a U, and of O₂, F₂ and Cl₂, each have a shift that is fitted to measured formation enthalpies.", "In our tests on fluorides of Cr and Co, the method favoured the metal's higher valence by about 0.2 eV per metal atom, which bears on the energy above the hull.", "A label such as F1 counts that element's sites, in the structure's order.", "The formation energy is relative to hcp Lu (ferromagnetic in r²SCAN, unlike the real metal; the moments lower that metal by about 25 meV per Lu atom), Mn's fitted energy and F₂'s fitted energy.", "Our list of phases has no other structure of this formula, so none was compared.", "Its gap is called direct or indirect in the zone of the magnetic cell, which is twice as large as the crystal's primitive cell and folds its bands.", "In our tests on five chlorides and bromides, the gap in r²SCAN with a U was up to 1.5 eV too narrow. We have tested no fluoride, whose gap may be several eV too narrow.", "r²SCAN+U can choose the wrong magnetic order, or give one to a crystal that really has none."], "structure": {"cell": {"a": 5.689, "b": 5.469, "c": 7.906, "beta": 104.28}, "sites": [["Lu", "2e", 0.1513, 0.25, 0.1982], ["Mn", "2e", 0.32, 0.25, 0.7255], ["F", "2a", 0, 0, 0], ["F", "2e", 0.2792, 0.25, 0.4896], ["F", "2e", 0.3747, 0.25, 0.9571], ["F", "4f", 0.0924, 0.0119, 0.7], ["F", "4f", 0.4474, 0.5172, 0.2599]], "relaxed_in": "r²SCAN+U (U = 1.7 eV on Mn)", "before_relaxation": {"source": "a guess, made by putting other elements into another crystal's structure, and relaxing or resizing it with learned potentials", "space_group": "P2_1/m", "cell": {"a": 5.666, "b": 5.387, "c": 7.917, "beta": 105.29}, "sites": [["Lu", "2e", 0.1421, 0.25, 0.2003], ["Mn", "2e", 0.3285, 0.25, 0.7272], ["F", "2a", 0, 0, 0], ["F", "2e", 0.2767, 0.25, 0.4897], ["F", "2e", 0.3882, 0.25, 0.9586], ["F", "4f", 0.0992, 0.008, 0.7035], ["F", "4f", 0.4378, 0.5143, 0.2607]]}}, "values": {"formation_energy_eV_per_atom": -3.355, "energy_above_hull_meV_per_atom": 0, "band_gap_eV": 3.1, "gap_is_direct": true, "least_direct_gap_eV": 3.1, "density_g_per_cm3": 5.06, "volume_Å3_per_atom": 13.24, "magnetic_order": "antiferromagnetic", "kind_of_order_is_decided_in_this_method": true, "net_moment_μB_per_formula_unit": 0.0, "dimensions_of_bonding": 3, "is_polar": false, "nearest_neighbours_Å": {"Mn–F": 1.78, "Lu–F": 2.1}, "neighbours": {"Lu": "8 F at 2.10 to 2.54 Å", "Mn": "6 F (1 at 1.78, 2 at 1.81 and 3 at 1.82 Å) [MnF₆ octahedron]", "F1": "2 Lu at 2.10 Å (180° apart)", "F2, F4 and F5": "1 Mn at 1.81 to 1.82 Å and 1 Lu at 2.19 to 2.27 Å", "F3": "1 Mn at 1.78 Å and 1 Lu at 2.54 Å"}, "shortest_distances_of_other_pairs_Å": {"Lu–Mn": 3.98}, "lowest_mixture_of_other_formulas": [{"formula": "MnF4", "space_group": "I4_1/a", "share_of_atoms": 0.556, "formation_energy_eV_per_atom": -2.434, "structure_is_from": "the Materials Project"}, {"formula": "LuF3", "space_group": "Pnma", "share_of_atoms": 0.444, "formation_energy_eV_per_atom": -4.408, "structure_is_by_analogy": true}], "energy_above_that_mixture_meV_per_atom": -43}, "notes_on_the_results": {"notes": ["The lowest orders that were compared lie within 1 meV per magnetic atom of each other, so in this method the crystal would order only below about 10 K, if at all, unless other pairs of spins couple more strongly.", "Through its 8 F, Lu shares corners with 2 Lu and 6 Mn. Through its 6 F, Mn shares corners with 6 Lu.", "The relaxed crystal is itself among the listed phases, one built by analogy with a form of LuHfF₇.", "Occupations of the d shells' natural orbitals, out of 1 for each spin, with U = 1.7 eV on Mn: Mn, majority 0.99 × 3, 0.40, 0.38 and minority 0.29, 0.28, 0.14 × 2, 0.13."]}, "run_times": {"relaxation_and_ground_state": ["The learned potential PET-OMat, first guess at the structure, which DFT may not use (18 atoms): 10 s on 4 vCPUs (Intel Xeon).", "r²SCAN+U single point, 11 runs: from 14 s (18 atoms, 30 k-points, spin-polarised, light settings) to 47 s (36 atoms, 12 k-points, spin-polarised, light settings) on 4 vCPUs (Intel Xeon), summing to 4.6 min.", "r²SCAN+U single point, 7 runs (spin-polarised): from 5 s (36 atoms, 15 k-points, light settings) to 88 s (36 atoms, 105 k-points) on 16 vCPUs, summing to 2.2 min.", "r²SCAN+U relaxation (18 atoms, 36 k-points, spin-polarised, 7 steps): 10 s on 16 vCPUs (AMD EPYC).", "r²SCAN+U single point with band energies, 2 runs (36 atoms, 105 k-points, spin-polarised): 28 s (bands at 15 k-points) and 60 s (bands at 109 k-points) on 16 vCPUs (AMD EPYC).", "Together these used 81 vCPU-minutes."]}}